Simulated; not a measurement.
{"material": "4 layers of WS₂, stacked as AbA BcB AbA BcB, in a vertical field", "series": ["4 layers of WS₂, stacked as AbA BcB AbA BcB: the vertical field changes"], "method": "Plane-wave PAW DFT in VASP, for free-standing layers, in r²SCAN+rVV10, rev-vdW-DF2 and LDA at 380 eV and 12×12 k-points. Each method's structures were relaxed with no field or carriers, and their atoms are held, so only the electrons respond. A uniform field is applied across the layers, with a dipole correction. The stated field is the one in the vacuum, which is D/ε₀, and is positive upward. HSE06 gives single points on the r²SCAN+rVV10 structures, at 350 eV and 6×6 k-points. Levels are generalised Kohn–Sham ones, on the mesh and the lines of symmetry, or for HSE06 on its mesh and at the main method's edges and valleys. There is no spin or spin–orbit coupling. Each layer's type of structure is assumed, and it may never have been made in that form. The FFT grids are set by hand, so that compared runs share them, and VASP warns wherever one is under its accurate size.", "definitions": "A stacking's letters are its planes' sites from the bottom, with capitals for the anions and a space between layers. The potential's step is the electrostatic potential in the vacuum above less that below, and so is positive where the dipole points up. Here the applied field's own drop is taken out, so the step has the layers' own dipole and the induced one. The screened thickness is the step's slope against the field, which for a uniform slab is its thickness times 1 − 1/ε. A gap is null where it wasn't calculated, or where the vacuum's own levels come near the conduction edge. Each list runs over the stated points.", "known_errors": ["The response to a field wasn't checked against measurements. With no field, r²SCAN+rVV10's steps are 10% off measured ones in bilayers and 20% in thicker stacks, for BN and dichalcogenides. It puts MoS₂'s above those of WS₂, MoSe₂ and WSe₂, where the one study of all four puts it lowest.", "With the atoms held, the lattice's own response is missing.", "Band edges and gaps weren't checked against measurements. These methods' gaps, HSE06's included, are usually under a free layer's quasiparticle gap."], "fields_V_per_nm": [-2, -1, -0.4, 0, 0.4, 1, 2], "stack": {"potential's_step_mV": {"r²SCAN+rVV10": [-4129.4, -2094.5, -869.7, -53.1, 763.5, 1988.2, 4029.8], "rev-vdW-DF2": [-4220.9, -2141.0, -893.0, -60.9, 771.1, 2019.1, 4098.8], "LDA": [-4225.0, -2152.8, -909.4, -80.5, 748.4, 1991.7, 4041.5], "HSE06": [-4082.5, null, null, -47.3, null, null, 3987.8]}, "screened_thickness_A": {"r²SCAN+rVV10": 20.4, "rev-vdW-DF2": 20.8, "LDA": 20.67, "HSE06": 20.18}, "gap_eV": {"r²SCAN+rVV10": [0.917, 1.172, 1.29, 1.307, 1.257, 1.127, 0.868], "rev-vdW-DF2": [0.915, 1.062, 1.116, 1.129, 1.121, 1.065, 0.892], "LDA": [0.854, 0.963, 1.002, 1.012, 1.008, 0.97, 0.83], "HSE06": [1.281, null, null, 1.721, null, null, 1.235]}}, "r²SCAN+rVV10_structure_of_the_stack": {"cell_A": [[2.7482, -1.5867, 0.0], [2.7482, 1.5867, 0.0], [0.0, 0.0, 37.0]], "fractional_positions": {"S": "0.0000 0.0000 0.2041; 0.0000 0.0000 0.2886; 0.3333 0.3333 0.3732; 0.3333 0.3333 0.4578; 0.0000 0.0000 0.5422; 0.0000 0.0000 0.6268; 0.3333 0.3333 0.7114; 0.3333 0.3333 0.7960", "W": "0.3333 0.3333 0.2463; 0.6667 0.6667 0.4155; 0.3333 0.3333 0.5845; 0.6667 0.6667 0.7537"}}, "run_times": ["r²SCAN+rVV10 relaxation in VASP, 2 runs (3 atoms): 62 to 94 s each on 8 vCPUs (AMD EPYC).", "r²SCAN+rVV10 relaxation in VASP (12 atoms): 553 s on 16 vCPUs (AMD EPYC).", "r²SCAN+rVV10 single point and bands in a field in VASP, 6 runs (12 atoms): 191 to 1,170 s each on 32 vCPUs (AMD EPYC, Intel Xeon).", "r²SCAN+rVV10 single point and bands in VASP (12 atoms): 435 s on 32 vCPUs (Intel Xeon).", "rev-vdW-DF2 relaxation in VASP, 2 runs (3 to 12 atoms): 80 to 183 s each on 8 vCPUs (AMD EPYC).", "rev-vdW-DF2 single point and bands in a field in VASP, 6 runs (12 atoms): 178 to 892 s each on 16 vCPUs (AMD EPYC, Intel Xeon).", "rev-vdW-DF2 single point and bands in VASP (12 atoms): 291 s on 16 vCPUs (Intel Xeon).", "LDA relaxation in VASP, 2 runs (3 to 12 atoms): 35 to 279 s each on 8 vCPUs (AMD EPYC).", "LDA single point and bands in a field in VASP, 6 runs (12 atoms): 153 to 500 s each on 16 vCPUs (AMD EPYC, Intel Xeon).", "LDA single point and bands in VASP (12 atoms): 167 s on 16 vCPUs (AMD EPYC).", "HSE06-D3(BJ) single point in VASP, 3 runs (12 atoms): 1,251 to 2,911 s each on 32 vCPUs (AMD EPYC)."]}